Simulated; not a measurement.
{"formula": "Zr2N2Se", "space_group": "Immm", "property": "refractive index and optical absorption", "method": {"name": "r²SCAN by independent particles, moved to HSE06's gap, without excitons, local fields, phonons or spin–orbit coupling", "program": "dft", "known_error": "In our tests on 54 crystals with direct gaps over 1.2 eV, it missed the refractive index measured below the gap by 3% on average, while Abbe numbers were about a quarter too high, and absorption near the edge was often only half the measured."}, "notes": ["The onsets share the error of HSE06's gap. In our tests on 150 semiconductors to which it gave 1 to 4 eV, HSE06 missed the measured gap by 0.3 eV on average, and was up to about 1 eV too narrow in ionic ones.", "The remaining notes are on the crystal's structure and ground state.", "The gap in r²SCAN is typically 20 to 30% too narrow, by our tests."], "caution": "The crystal's structure or ground state is in some doubt; see the notes after the results.", "values": {"refractive_index_at_long_wavelengths": 2.72, "electronic_permittivity": 7.42, "refractive_index_at_589_nm": 2.94, "refractive_index_at_589_nm_by_polarisation": {"along a": 3.24, "along b": 2.81, "along c": 2.73}, "birefringence_at_long_wavelengths": 0.375, "birefringence_at_589_nm": 0.507, "abbe_number": null, "onset_of_direct_absorption_at_1_per_μm_eV": 2.55, "onset_above_band_gap_eV": 0.06, "onset_of_direct_absorption_at_10_per_μm_eV": 3.65, "direct_absorption_at_589_nm_per_μm": 0, "efficiency_of_an_ideal_solar_cell_0.5_μm_thick_by_direct_absorption_percent": 11.0}, "structure": {"cell": {"a": 3.626, "b": 4.123, "c": 12.031}, "sites": [["Zr", "4i", 0, 0, 0.1768], ["N", "4j", 0.5, 0, 0.2724], ["Se", "2b", 0, 0.5, 0.5]], "relaxed_in": "r²SCAN", "starting_structure": "a calculated one from the Alexandria database"}, "ground_state": {"method": "r²SCAN", "program": "dft", "energy_above_hull_meV_per_atom": 53, "magnetic_order": "none"}, "notes_on_the_results": {"notes": ["Every transition is moved up by 0.56 eV, which makes the least direct gap 2.49 eV, as in HSE06. That is also its band gap.", "The transition across r²SCAN's least direct gap, at Γ, is allowed: its Kane energy 2|p|²/m is 1.83 eV, as a mean over polarisations (2.5 along a, 3.0 along b and 0.00 along c). That is summed over the 2 transitions within about 0.03 eV of the lowest.", "Some polarisation reaches 1 per μm at 2.51 eV, and at 3.59 eV all of them do, a spread of 1.08 eV. By axis, it is first reached at 2.51 eV along a, 2.55 eV along b and 3.59 eV along c.", "Up to 9 eV, the mean ε₂, smoothed by 0.1 eV, has peaks of 16 at 4.6 eV and 8.3 at 8.0 eV.", "The mean index rises by 0.2367 from 656 to 486 nm, for an Abbe number of 8.2, which doesn't count, since the crystal absorbs at or near those wavelengths.", "Sunlight (AM1.5G) offers 6.3 mA/cm² above the band gap of 2.49 eV, of which a film 500 nm thick on a mirror, with no reflection at its front, absorbs 5.4. With only the radiative loss of a perfect absorber with that gap, a film's efficiency would be 11.0%.", "The remaining notes are on the crystal's structure and ground state.", "The crystal lies 53 meV per atom above another structure of this formula, one from the Materials Project in space group P6_3/mmc."]}, "run_times": {"this_property": ["HSE06 single point with band energies (5 atoms, 144 k-points, bands at 4 k-points): 9 s on 16 vCPUs (AMD EPYC).", "r²SCAN single point with independent-particle optics (5 atoms, 200 k-points, 100-point k-mesh for the optics, 54 bands, k·p interpolation between the k-points): 46 s on 4 vCPUs (Intel Xeon).", "r²SCAN single point with independent-particle optics (5 atoms, 200 k-points, 1 k-point for the optics, 19 empty bands): 13 s on 4 vCPUs (Intel Xeon).", "Together these used 6.3 vCPU-minutes."]}}